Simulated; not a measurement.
{"formula": "Sc6TiIn5", "space_group": "Cmmm", "property": "magnetic moments under pressure", "method": {"name": "r²SCAN, from cells of slightly less and more volume with the shape and atoms relaxed, at 0 K", "program": "dft", "known_error": "In our tests of r²SCAN on three strongly magnetic metals, the net moment's fall with pressure was within 12% of the measured one in two of them, but three times too small in YFe₂, and in 29 crystals whose d ln m/d ln V was 1 or more, another meta-GGA found no magnetic order in half, and typically differed by a factor of two in the rest."}, "notes": ["The remaining notes are on the crystal's structure and ground state.", "r²SCAN can give a metal moments that are too large, or that the real one lacks, and can choose the wrong order."], "values": {"log_moment_slope_with_log_volume": 0.56, "hydrostatic_bulk_modulus_GPa": 74.4}, "structure": {"cell": {"a": 4.997, "b": 15.077, "c": 7.055}, "sites": [["Sc", "4k", 0, 0, 0.2571], ["Sc", "8n", 0, 0.3326, 0.2438], ["Ti", "2b", 0.5, 0, 0], ["In", "2c", 0.5, 0, 0.5], ["In", "4i", 0, 0.155, 0], ["In", "4j", 0, 0.1687, 0.5]], "relaxed_in": "r²SCAN", "starting_structure": "a calculated one from the Alexandria database"}, "ground_state": {"method": "r²SCAN", "program": "dft", "energy_above_hull_meV_per_atom": 3, "magnetic_order": "ferromagnetic"}, "notes_on_the_results": {"notes": ["With 2% less and more volume (steps of 0.02 in ln V), and the shape and atoms relaxed, in the same magnetic order, the pressure changes by +1.55 and −1.43 GPa, which is a bulk modulus of 74.4 GPa. Each 1% of volume changes a by 0.30%, b by 0.33% and c by 0.38%.", "The integral of the spin density's size, which is 0.35 μB per atom, changes by −1.14% when squeezed and by +1.10% when stretched, so d ln m/d ln V is 0.56. The net moment changes by −0.031 and +0.029 μB per formula unit."]}, "run_times": {"this_property": ["r²SCAN relaxation in a fixed cell, 8 runs (12 atoms, 320 k-points, spin-polarised): from 22 s (1 step) to 53 s (3 steps) on 16 vCPUs (AMD EPYC), summing to 5.0 min."]}}